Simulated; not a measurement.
{"material": "amorphous SiO₂/largely crystalline HfO₂ with an oxide layer of 75% Ga and 25% Y", "family": "dipole layers between amorphous silica and largely crystalline hafnia", "design": {"dopant": "Ga", "codopant": "Y", "share": 25}, "added_cations_1e14_per_cm2": {"Ga": 5.44, "Y": 1.81}, "method": "Learned potentials made this structure. NEP89 quenched the two films, and PET-MAD relaxed them, and then, with every mass set to 25 u, melted the middle of the stack at 5000 K, held it at 3200 K for 4.5 ps, cooled it to 1400 K in 9 ps and then to 100 K, and relaxed it. r²SCAN at 500 eV (PAW, Γ point, dipole correction) then relaxed it for up to 12 steps, towards 0.12 eV/Å. Atoms tagged 0 stayed where the potentials put them, and those tagged 2 moved as one body. The undoped stacks' and crystalline oxides' values were calculated beforehand in the DFT code, with the same PAW files. A threshold shift is the vacuum step of a blank, which is the same stack with a layer of HfO₂, less this stack's.", "check_against_measurements": "This method missed its check: for six elements, differences between mean shifts were 0.32 V off, where 0.25 was allowed and predicting no change gives 0.44. That supports a large change's direction, and not its size. The other quantities are unchecked. No measured shift was compared for Ga. Measured with Y alone, in other stacks: −0.14 V for 0.1 nm of its oxide, and −0.22 V for 0.7 nm (Zheng et al., IEEE Transactions on Electron Devices, 2022).", "limits": "There is no silicon channel, gate metal or fixed charge, and the layer was put at the interface by hand. The potentials have no explicit long-range electrostatics. PET-MAD's energies favour large dipoles more than r²SCAN's do, so it probably exaggerates differences between layers. The slab's free faces can set its gap. The melt's height is fixed by an assumed volume for each oxide, which the added thickness mostly repeats.", "note": "This is one small glass. Its step scatters from glass to glass by 0.6 to 1.2 V, depending on the layer, so only the mean of many is a prediction. A state's shares are as the DFT code divides it among the atoms, and another division would give other shares.", "zero_of_the_shifts": "The blank only adds HfO₂ to HfO₂, which should shift nothing, yet its vacuum step lies 0.26 ± 0.05 V from that of the stack with no layer, for an unknown cause. So the zero of these shifts is unsure by about that much, and those from the blank were mostly more negative than the measured ones. This layer's mean shift is negative from the blank and positive from the stack with no layer, so the calculation doesn't show which way it moves a threshold.", "threshold_shift_of_all_cells_V": {"mean": -0.03, "standard_error": 0.063, "cells": 128, "mean_from_the_stack_with_no_layer": 0.234}, "r2SCAN": {"vacuum_step_hafnia_less_silica_eV": -0.193, "slab_gap_eV": 2.615, "highest_filled_state_shares": {"O": 0.95, "Si": 0.0, "Hf": 0.04, "Ga": 0.0, "Y": 0.0}, "lowest_empty_state_shares": {"O": 0.5, "Si": 0.04, "Hf": 0.03, "Ga": 0.43, "Y": 0.0}, "threshold_shift_V": -1.452, "largest_force_left_eV_per_angstrom": 0.111, "dopants": {"Ga": {"effective_coordination_number": 4.01, "oxygen_bond_angstrom": 1.86, "share_of_its_oxygens_on_Si": 0.55, "share_of_its_oxygens_on_Hf": 0.59}, "Y": {"effective_coordination_number": 4.77, "oxygen_bond_angstrom": 2.237, "share_of_its_oxygens_on_Si": 0.2, "share_of_its_oxygens_on_Hf": 0.9}}, "Si_O_Si_bridges": 38, "oxygens_on_one_Si": 19, "O_O_bonds": 0}, "structure_from_the_learned_potentials": {"cell_angstrom": [10.5, 10.5, 29.0], "elements": "O O O O O O Si Si Si O O O Si O Si Si Si Si O O O O O Si O O O Si O O Si O O O Si O O O Si O O Si O O O O O Si Si O Si O O O O O Si O O Si O Si O Si Si Si O O Si O O O O Hf Hf O Hf Hf O O Hf O O O Hf O O O O O O O Hf O Hf O O O O O Hf Hf O O O Hf Hf Hf O Hf O Hf O O O Hf O Hf O O O O O Hf O O O O O Hf O O Hf O Hf O O O Hf O O Hf Hf O O Ga O O Ga O O Ga O O O Ga O Ga Y Y O O O Ga", "tags": "11001100000011010001100001110101101101101100000100001011100001010101011112222112122221212122212121222122211211112112121221211112221211111111221211111111111111111111", "positions_angstrom": [[10.388, 8.179, 14.68], [2.026, 1.424, 11.441], [2.245, 6.961, 6.091], [9.739, 0.756, 5.304], [0.328, 9.438, 9.969], [6.13, 10.39, 10.552], [4.377, 3.445, 6.872], [8.325, 4.834, 6.653], [2.793, 5.748, 7.019], [3.972, 4.904, 6.24], [1.731, 2.239, 8.942], [9.006, 8.667, 5.632], [3.427, 0.64, 11.385], [8.516, 7.844, 13.179], [6.05, 4.673, 8.88], [6.835, 9.744, 11.8], [5.438, 9.182, 6.708], [8.047, 7.608, 6.429], [8.058, 1.578, 7.075], [3.468, 9.81, 12.263], [8.718, 10.373, 14.255], [2.16, 9.079, 7.842], [0.265, 2.458, 6.881], [9.608, 6.411, 8.664], [4.755, 3.789, 8.432], [5.692, 7.785, 14.471], [0.038, 9.697, 12.546], [9.986, 10.264, 11.09], [3.973, 8.956, 6.033], [0.574, 6.002, 13.103], [6.451, 1.424, 6.953], [4.514, 1.736, 11.911], [9.476, 5.389, 15.075], [10.213, 9.863, 7.511], [0.179, 6.476, 14.587], [0.912, 3.791, 10.904], [1.187, 9.284, 5.434], [3.68, 7.498, 10.876], [1.92, 2.581, 16.184], [9.506, 5.06, 7.765], [9.541, 6.09, 10.245], [9.453, 9.07, 13.599], [5.422, 9.258, 8.352], [1.712, 4.614, 7.491], [3.032, 2.526, 6.758], [6.487, 8.022, 6.302], [5.645, 2.652, 6.241], [4.219, 6.873, 9.586], [9.346, 2.083, 6.215], [3.34, 6.514, 8.332], [2.411, 8.58, 6.306], [6.914, 4.845, 7.499], [6.149, 8.258, 11.992], [8.411, 7.38, 8.038], [10.165, 1.342, 10.682], [8.404, 9.88, 11.353], [1.049, 2.259, 10.455], [0.404, 7.352, 8.435], [8.251, 6.157, 5.716], [1.647, 2.975, 7.513], [6.047, 0.08, 6.149], [8.472, 0.977, 15.44], [5.942, 1.275, 8.486], [5.762, 1.662, 12.934], [10.173, 9.781, 5.89], [5.234, 0.086, 9.282], [8.738, 3.546, 5.731], [3.734, 0.335, 9.792], [0.667, 8.96, 8.455], [6.913, 4.106, 10.096], [6.087, 4.357, 15.721], [6.298, 0.111, 13.089], [0.492, 3.159, 15.516], [2.144, 4.484, 22.163], [9.141, 4.478, 22.17], [0.392, 0.343, 21.872], [0.397, 7.068, 23.265], [4.645, 8.129, 16.234], [9.598, 0.541, 16.482], [7.395, 5.593, 21.885], [9.172, 0.342, 18.428], [7.395, 0.344, 21.879], [5.646, 5.924, 23.696], [0.376, 3.064, 21.681], [3.893, 1.815, 23.265], [3.725, 6.079, 13.293], [2.142, 0.675, 23.682], [0.597, 9.625, 17.933], [5.64, 3.112, 23.649], [4.248, 5.998, 16.045], [2.152, 8.368, 23.628], [3.911, 8.317, 21.676], [0.388, 1.816, 23.264], [7.619, 4.778, 17.891], [3.902, 7.07, 23.264], [0.294, 4.791, 17.849], [9.148, 8.365, 23.642], [0.397, 1.341, 19.375], [2.148, 5.928, 23.688], [2.135, 3.114, 23.631], [5.647, 9.729, 22.16], [5.561, 5.229, 17.506], [9.144, 0.67, 23.689], [3.896, 0.344, 21.87], [5.652, 8.366, 23.639], [7.485, 3.3, 19.466], [5.803, 0.394, 18.391], [5.646, 4.479, 22.172], [3.691, 4.98, 18.287], [3.867, 3.273, 19.448], [2.122, 4.075, 20.09], [4.134, 8.041, 12.96], [5.638, 0.669, 23.687], [5.912, 7.151, 17.785], [7.534, 9.692, 17.964], [7.391, 1.816, 23.272], [5.677, 4.217, 19.916], [9.143, 9.729, 22.162], [3.276, 8.612, 14.728], [9.15, 5.922, 23.694], [3.901, 3.065, 21.683], [5.567, 2.715, 17.81], [3.899, 5.592, 21.88], [9.258, 4.186, 16.846], [9.183, 2.641, 18.075], [1.049, 6.965, 19.076], [5.163, 2.392, 14.285], [9.134, 3.113, 23.647], [7.389, 3.062, 21.686], [2.145, 9.733, 22.156], [9.146, 4.238, 20.099], [0.393, 5.59, 21.879], [4.399, 4.717, 14.499], [3.872, 1.269, 19.14], [0.366, 3.353, 19.45], [4.784, 9.946, 17.007], [6.454, 5.323, 13.012], [2.07, 9.73, 20.03], [2.024, 0.559, 18.523], [5.739, 9.65, 19.937], [0.391, 8.315, 21.679], [7.399, 7.069, 23.271], [2.059, 6.171, 17.662], [7.401, 8.314, 21.681], [6.99, 1.017, 16.123], [6.908, 7.058, 13.28], [8.565, 2.631, 15.085], [7.484, 1.344, 19.319], [9.734, 3.675, 14.089], [9.14, 4.157, 12.447], [7.045, 2.448, 12.439], [0.606, 8.591, 19.705], [5.622, 6.18, 9.42], [2.865, 7.99, 17.288], [2.039, 0.914, 16.261], [5.967, 2.511, 15.948], [3.063, 3.486, 15.46], [10.429, 5.181, 11.534], [1.532, 9.172, 15.918], [7.208, 8.191, 19.427], [1.99, 2.752, 17.865], [1.247, 6.484, 15.795], [9.299, 9.324, 19.909], [7.293, 4.122, 11.869]]}, "structure_after_r2SCAN": {"cell_angstrom": [10.5, 10.5, 29.0], "elements": "O O O O O O Si Si Si O O O Si O Si Si Si Si O O O O O Si O O O Si O O Si O O O Si O O O Si O O Si O O O O O Si Si O Si O O O O O Si O O Si O Si O Si Si Si O O Si O O O O Hf Hf O Hf Hf O O Hf O O O Hf O O O O O O O Hf O Hf O O O O O Hf Hf O O O Hf Hf Hf O Hf O Hf O O O Hf O Hf O O O O O Hf O O O O O Hf O O Hf O Hf O O O Hf O O Hf Hf O O Ga O O Ga O O Ga O O O Ga O Ga Y Y O O O Ga", "tags": "11001100000011010001100001110101101101101100000100001011100001010101011112222112122221212122212121222122211211112112121221211112221211111111221211111111111111111111", "positions_angstrom": [[10.81, 8.058, 14.562], [2.223, 1.525, 11.494], [2.245, 6.961, 6.091], [9.739, 0.756, 5.304], [0.475, 9.485, 9.958], [6.317, 10.345, 10.484], [4.377, 3.445, 6.872], [8.325, 4.834, 6.653], [2.793, 5.748, 7.019], [3.972, 4.904, 6.24], [1.731, 2.239, 8.942], [9.006, 8.667, 5.632], [3.592, 0.678, 11.466], [8.968, 7.596, 12.959], [6.05, 4.673, 8.88], [7.078, 9.712, 11.706], [5.438, 9.182, 6.708], [8.047, 7.608, 6.429], [8.058, 1.578, 7.075], [3.626, 9.828, 12.295], [8.864, 9.968, 14.268], [2.16, 9.079, 7.842], [0.265, 2.458, 6.881], [9.608, 6.411, 8.664], [4.755, 3.789, 8.432], [6.201, 7.739, 14.316], [0.271, 9.706, 12.535], [10.187, 10.298, 11.112], [3.973, 8.956, 6.033], [1.018, 6.036, 12.893], [6.451, 1.424, 6.953], [4.72, 1.728, 11.994], [10.04, 5.293, 14.904], [10.213, 9.863, 7.511], [0.723, 6.404, 14.424], [1.109, 3.849, 10.868], [1.187, 9.284, 5.434], [3.825, 7.63, 10.817], [2.495, 2.555, 15.912], [9.506, 5.06, 7.765], [9.574, 6.064, 10.235], [9.777, 8.855, 13.524], [5.422, 9.258, 8.352], [1.712, 4.614, 7.491], [3.032, 2.526, 6.758], [6.487, 8.022, 6.302], [5.645, 2.652, 6.241], [4.264, 6.918, 9.541], [9.346, 2.083, 6.215], [3.34, 6.514, 8.332], [2.411, 8.58, 6.306], [6.914, 4.845, 7.499], [6.494, 8.186, 11.84], [8.411, 7.38, 8.038], [10.348, 1.384, 10.778], [8.629, 9.866, 11.289], [1.209, 2.302, 10.497], [0.404, 7.352, 8.435], [8.251, 6.157, 5.716], [1.647, 2.975, 7.513], [6.047, 0.08, 6.149], [8.98, 0.77, 15.254], [5.942, 1.275, 8.486], [6.087, 1.609, 12.855], [10.173, 9.781, 5.89], [5.309, 0.073, 9.308], [8.738, 3.546, 5.731], [3.848, 0.364, 9.868], [0.667, 8.96, 8.455], [6.969, 4.104, 10.04], [6.737, 4.434, 15.522], [6.525, 0.026, 13.015], [0.987, 3.124, 15.336], [3.038, 4.492, 21.92], [10.035, 4.486, 21.926], [1.286, 0.351, 21.629], [1.292, 7.076, 23.022], [5.26, 8.172, 16.109], [10.276, 0.436, 16.134], [8.289, 5.601, 21.642], [9.999, 0.344, 18.156], [8.289, 0.352, 21.636], [6.541, 5.932, 23.453], [1.271, 3.072, 21.438], [4.788, 1.823, 23.021], [4.148, 6.138, 13.197], [3.036, 0.683, 23.439], [1.344, 9.646, 17.697], [6.535, 3.12, 23.406], [4.824, 6.019, 15.94], [3.046, 8.376, 23.385], [4.805, 8.325, 21.433], [1.282, 1.824, 23.021], [8.425, 4.849, 17.702], [4.796, 7.078, 23.021], [1.186, 4.81, 17.72], [10.042, 8.373, 23.399], [1.227, 1.294, 19.127], [3.042, 5.936, 23.445], [3.03, 3.122, 23.388], [6.542, 9.737, 21.917], [6.346, 5.28, 17.334], [10.038, 0.678, 23.446], [4.791, 0.352, 21.627], [6.546, 8.374, 23.396], [8.33, 3.309, 19.239], [6.616, 0.421, 18.155], [6.541, 4.487, 21.929], [4.502, 4.996, 18.138], [4.772, 3.292, 19.273], [2.993, 4.019, 19.86], [4.527, 8.072, 12.865], [6.533, 0.677, 23.444], [6.64, 7.216, 17.551], [8.362, 9.679, 17.72], [8.285, 1.824, 23.028], [6.557, 4.286, 19.718], [10.037, 9.737, 21.919], [3.851, 8.67, 14.634], [10.044, 5.93, 23.45], [4.796, 3.073, 21.44], [6.396, 2.828, 17.658], [4.793, 5.6, 21.636], [10.142, 4.294, 16.76], [10.004, 2.639, 17.796], [1.863, 6.971, 18.853], [5.755, 2.393, 14.246], [10.029, 3.121, 23.404], [8.284, 3.07, 21.443], [3.04, 9.742, 21.913], [10.026, 4.199, 19.848], [1.288, 5.598, 21.636], [4.946, 4.787, 14.353], [4.68, 1.318, 18.88], [1.25, 3.287, 19.253], [5.444, 9.973, 16.89], [6.732, 5.226, 12.872], [2.923, 9.743, 19.759], [2.875, 0.54, 18.232], [6.607, 9.678, 19.706], [1.286, 8.323, 21.436], [8.294, 7.078, 23.028], [2.858, 6.166, 17.424], [8.295, 8.322, 21.438], [7.614, 1.027, 16.131], [7.298, 6.95, 13.082], [9.02, 2.277, 14.581], [8.316, 1.356, 19.072], [10.133, 3.548, 13.943], [9.386, 4.185, 12.399], [7.33, 2.284, 12.129], [1.45, 8.602, 19.472], [5.642, 6.185, 9.382], [3.479, 8.048, 17.067], [2.666, 0.904, 15.927], [6.74, 2.6, 15.778], [3.547, 3.546, 15.168], [10.626, 5.246, 11.473], [2.031, 9.201, 15.664], [8.041, 8.205, 19.189], [2.674, 2.704, 17.571], [1.837, 6.434, 15.585], [10.142, 9.35, 19.672], [7.582, 4.008, 11.749]]}, "run_times": ["melt and quench of 2 cells with the learned potential PET-MAD, 64 runs (164 atoms): 2,656 to 9,174 s each on 4 vCPUs (AMD EPYC, Intel Xeon).", "r²SCAN relaxation, 128 runs (164 atoms): 116 to 869 s each on 16 vCPUs (AMD EPYC, Intel Xeon).", "HSE06 single point, 4 runs (164 atoms): 796 to 1,583 s each on 16 vCPUs (Intel Xeon)."]}